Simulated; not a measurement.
{"formula": "Ba2Mg3Al", "space_group": "R-3m", "property": "orbital make-up of the electronic states", "method": {"name": "r²SCAN, with Löwdin's projections of the states", "program": "our DFT code", "known_error": "In our tests on 61 crystals, our DFT code and VASP agreed within 0.05 eV on a centre and 1 point on a share nine times in ten, but another choice of orbitals often changes a share by 10 to 60% of itself, and typically moves a centre by 0.1 eV, or by 0.3 for an early metal's d and 0.7 for a metal's p."}, "notes": ["Our DFT code projects the states on free atoms' orbitals, made orthogonal by Löwdin's method, and our own script averages over energy, so counts and shares are approximate.", "A shell's centre is the mean energy of the middle 80% of its filled states, over all its element's atoms, and its marks are the means around their 10% and 90% points. Its count includes its share of the bonds, so a formally empty shell has one too.", "Energies are from the Fermi level, and states are counted down to −17 eV. A shell may have gaps between its marks, so its centre is a mean and needn't be a level. Weight in a distant band can pull a mark far out, and the centre too.", "Densities of states are of both spins, and are converged to about 5%, except beside narrow peaks and in dips. Those at the Fermi level are averaged over about 0.1 eV, so beside a steep edge they take in its tail.", "The rest of the states lies in shells that aren't named, such as most elements' outer s, or in no orbital, as between the atoms. Most metals' empty p shells aren't projected on, so their neighbours' counts and shares take in part of that weight.", "The empty d shell of Ba is projected on for the shares, and not for the counts.", "The d shell of Ba is wide enough to take in part of the neighbours' states, so its weight at the Fermi level can be too high.", "These states are calculated without spin–orbit coupling, which would split Ba 5p."], "structure": {"cell": {"a": 6.438, "c": 15.872}, "sites": [["Ba", "6c", 0, 0, 0.3718], ["Mg", "9d", 0.5, 0, 0.5], ["Al", "3a", 0, 0, 0]], "relaxed_in": "r²SCAN", "starting_structure": "a calculated one from the Alexandria database"}, "values": {"filled_shells": {"Ba 5p": {"electrons_per_atom": 6.0, "centre_eV": -13.98, "lower_mark_eV": -14.3, "upper_mark_eV": -13.7}, "Al 3p": {"electrons_per_atom": 3.3, "centre_eV": -1.41, "lower_mark_eV": -3.7, "upper_mark_eV": -0.3}}, "states_at_the_fermi_level_per_eV_per_atom": 0.83, "mean_states_per_eV_per_atom_in_ranges_from_the_fermi_level": {"−1.5 to 0 eV": 0.59, "−0.3 to 0 eV": 0.84, "0 to 0.3 eV": 0.7, "0 to 1.5 eV": 0.65}, "shares_at_the_fermi_level_percent": {"Ba 5d": 52, "Al 3p": 13, "the rest": 36}, "states_at_the_fermi_level_per_eV_per_atom_of_its_element": {"Ba 5d": 1.28, "Al 3p": 0.63}}, "ground_state": {"method": "r²SCAN", "program": "our DFT code", "energy_above_hull_meV_per_atom": 45, "magnetic_order": "none"}, "notes_on_the_results": {"notes": ["Within 1.5 eV of the Fermi level the density of states, per eV and atom and averaged over about 0.1 eV, is highest (0.85) at −0.30 eV. Within 1.5 eV of the Fermi level it is lowest (0.20) at −1.35 eV.", "The remaining notes are on the crystal's structure and ground state.", "Another structure of this formula, in space group P6_3/mmc, lies 16 meV per atom below the crystal."]}, "run_times": {"this_property": ["Our DFT code, r²SCAN single point with density of states, 2 runs (6 atoms, 7×7×7 k-mesh, 13×13×13 k-mesh for the density of states): 12 to 14 s each on 16 vCPUs.", "Of these, the runs added for the analysis of the shells (methods run: r²SCAN) used 3.7 vCPU-minutes.", "Of these, the runs added for the analysis of the Fermi level (methods run: r²SCAN) used 3.2 vCPU-minutes.", "A calculation may also rest on runs that weren't added for it."]}}